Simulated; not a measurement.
{"formula": "CaCuAlGe2", "space_group": "I-4m2", "property": "relaxed structure and formation energy", "method": {"name": "r²SCAN", "program": "dft", "known_error": "On alloys and other crystals with few anions or none in our tests, it missed measured formation enthalpies by 0.05 eV per atom and volumes by 1.5% on average. Its competing phases and elements may have used any of our builds. Put on one zero, their energies agreed within 0.13 meV per atom in nine of ten, but about one magnetic run in fifty ended in another state."}, "notes": ["A learned potential took the relaxation's first steps, and DFT finished it. No distortion of lower symmetry was looked for, except any that an order of spins or orbitals brings, so the crystal may be unstable against one.", "The hull is built from a list of measured and predicted phases of these elements, in the same method. Most of those were relaxed by a learned potential and then loosely by DFT, which in a few left the potential's cell as it was.", "In our tests the cohesive energies of 22 transition metals missed by 0.4 eV per atom on average, and a compound carries its elements' errors in proportion.", "The states at the Fermi level are averaged over about 0.1 eV.", "The formation energy is relative to fcc Ca, fcc Cu, fcc Al and diamond Ge.", "Our list of phases has no other structure of this formula, so none was compared."], "values": {"formation_energy_eV_per_atom": -0.379, "energy_above_hull_meV_per_atom": 68, "cohesive_energy_eV_per_atom": 3.85, "band_gap_eV": 0.0, "states_at_fermi_level_per_eV_per_atom": 0.35, "unenhanced_sommerfeld_coefficient_mJ_per_K2_per_mol_of_atoms": 0.84, "density_g_per_cm3": 4.96, "volume_Å3_per_atom": 18.48, "magnetic_order": "none", "dimensions_of_bonding": 3, "is_polar": false, "nearest_neighbours_Å": {"Al–Ge": 2.52, "Cu–Ge": 2.52, "Ca–Ge": 3.19}, "neighbours": {"Ca": "8 Ge at 3.19 Å, 4 Cu at 3.40 Å and 4 Al at 3.40 Å", "Cu": "4 Ge at 2.52 Å, 4 Al at 2.93 Å and 4 Ca at 3.40 Å", "Al": "4 Ge at 2.52 Å, 4 Cu at 2.93 Å and 4 Ca at 3.40 Å", "Ge": "2 Cu at 2.52 Å, 2 Al at 2.52 Å, 1 Ge at 2.53 Å and 4 Ca at 3.19 Å"}, "lowest_mixture_of_other_formulas": [{"formula": "CaAl2Ge2", "space_group": "P-3m1", "share_of_atoms": 0.5, "formation_energy_eV_per_atom": -0.481, "structure_is_from": "the Materials Project"}, {"formula": "CaCu2Ge2", "space_group": "I4/mmm", "share_of_atoms": 0.5, "formation_energy_eV_per_atom": -0.414, "structure_is_from": "the Materials Project"}], "energy_above_that_mixture_meV_per_atom": 68}, "structure": {"cell": {"a": 4.137, "c": 10.797}, "sites": [["Ca", "2a", 0, 0, 0], ["Cu", "2c", 0, 0.5, 0.25], ["Al", "2d", 0, 0.5, 0.75], ["Ge", "4e", 0, 0, 0.383]], "relaxed_in": "r²SCAN", "before_relaxation": {"source": "a calculated one from the Alexandria database", "space_group": "I-4m2", "cell": {"a": 4.148, "c": 11.06}, "sites": [["Ca", "2a", 0, 0, 0], ["Cu", "2c", 0, 0.5, 0.25], ["Al", "2d", 0, 0.5, 0.75], ["Ge", "4e", 0, 0, 0.384]]}}, "notes_on_the_results": {"notes": ["No moments survive from a start with parallel spins."]}, "run_times": {"relaxation_and_ground_state": ["The learned potential PET-MAD, first guess at the structure, which DFT may not use (5 atoms): 12 s on 4 vCPUs (Intel Xeon).", "r²SCAN single point, 4 runs (5 atoms): from 6 s (400 k-points, light settings) to 11 s (972 k-points) on 4 vCPUs (AMD EPYC), summing to 34 s.", "r²SCAN relaxation, 2 runs (5 atoms): 12 s (400 k-points, 5 steps) and 15 s (972 k-points, 4 steps) on 4 vCPUs (AMD EPYC).", "r²SCAN single point with band energies (5 atoms, 512 k-points, bands at 210 k-points): 16 s on 4 vCPUs (AMD EPYC).", "Together these used 5.9 vCPU-minutes."]}}